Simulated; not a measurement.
{"material": "amorphous SiO₂/largely crystalline HfO₂ with an oxide layer of 50% Bi and 50% Ca", "family": "dipole layers between amorphous silica and largely crystalline hafnia", "design": {"dopant": "Ca", "codopant": "Bi", "share": 50}, "added_cations_1e14_per_cm2": {"Bi": 3.63, "Ca": 3.63}, "method": "Learned potentials made this structure. NEP89 quenched the two films, and PET-MAD relaxed them, and then, with every mass set to 25 u, melted the middle of the stack at 5000 K, held it at 3200 K for 4.5 ps, cooled it to 1400 K in 9 ps and then to 100 K, and relaxed it. r²SCAN at 500 eV (PAW, Γ point, dipole correction) then relaxed it for up to 12 steps, towards 0.12 eV/Å. Atoms tagged 0 stayed where the potentials put them, and those tagged 2 moved as one body. The undoped stacks' and crystalline oxides' values were calculated beforehand in the DFT code, with the same PAW files. A threshold shift is the vacuum step of a blank, which is the same stack with a layer of HfO₂, less this stack's.", "check_against_measurements": "This method missed its check: for six elements, differences between mean shifts were 0.32 V off, where 0.25 was allowed and predicting no change gives 0.44. That supports a large change's direction, and not its size. The other quantities are unchecked. No measured shift was compared for Bi. No measured shift was compared for Ca.", "limits": "There is no silicon channel, gate metal or fixed charge, and the layer was put at the interface by hand. The potentials have no explicit long-range electrostatics. PET-MAD's energies favour large dipoles more than r²SCAN's do, so it probably exaggerates differences between layers. The slab's free faces can set its gap. The melt's height is fixed by an assumed volume for each oxide, which the added thickness mostly repeats.", "note": "This is one small glass. Its step scatters from glass to glass by 0.6 to 1.2 V, depending on the layer, so only the mean of many is a prediction. A state's shares are as the DFT code divides it among the atoms, and another division would give other shares.", "zero_of_the_shifts": "The blank only adds HfO₂ to HfO₂, which should shift nothing, yet its vacuum step lies 0.26 ± 0.05 V from that of the stack with no layer, for an unknown cause. So the zero of these shifts is unsure by about that much, and those from the blank were mostly more negative than the measured ones.", "threshold_shift_of_all_cells_V": {"mean": -0.897, "standard_error": 0.081, "cells": 127, "mean_from_the_stack_with_no_layer": -0.626}, "r2SCAN": {"vacuum_step_hafnia_less_silica_eV": 0.552, "slab_gap_eV": 3.023, "highest_filled_state_shares": {"Si": 0.0, "O": 0.94, "Hf": 0.04, "Ca": 0.01, "Bi": 0.0}, "lowest_empty_state_shares": {"Si": 0.03, "O": 0.46, "Hf": 0.01, "Ca": 0.01, "Bi": 0.5}, "threshold_shift_V": -2.095, "largest_force_left_eV_per_angstrom": 0.093, "dopants": {"Bi": {"effective_coordination_number": 3.35, "oxygen_bond_angstrom": 2.181, "share_of_its_oxygens_on_Si": 0.46, "share_of_its_oxygens_on_Hf": 0.54}, "Ca": {"effective_coordination_number": 4.97, "oxygen_bond_angstrom": 2.333, "share_of_its_oxygens_on_Si": 0.35, "share_of_its_oxygens_on_Hf": 0.75}}, "Si_O_Si_bridges": 42, "oxygens_on_one_Si": 12, "O_O_bonds": 0}, "structure_from_the_learned_potentials": {"cell_angstrom": [10.5, 10.5, 29.0], "elements": "Si O Si Si Si O O O O Si O O Si O O O O O Si O O Si O O Si Si O Si O Si O O O O Si O O Si O Si O O O Si Si O Si Si Si O Si O O O Si O O O O O O O O Si O O O O O Si O O Hf O Hf O O O O O O Hf O O O Hf Hf O Hf O O Hf Hf Hf O O Hf O Hf O O Hf Hf Hf O Hf O O O Hf O O Hf Hf Hf O O O O O O Hf O O Hf O O O O O O O O O O Hf O O Hf Hf O O O O O O O O O Ca Ca O O Bi Ca O Bi Bi O Ca O Bi", "tags": "000010011100010000011100110110011101101110000110110000111001101111001000221212122212212122222111211121122122221122122121122111222221111112111111111111111111111111", "positions_angstrom": [[8.664, 9.329, 6.253], [10.185, 8.838, 6.192], [7.684, 6.596, 6.106], [7.259, 2.282, 8.532], [6.778, 9.091, 11.11], [2.057, 10.131, 6.174], [5.978, 1.662, 7.738], [2.484, 5.733, 11.221], [4.39, 7.136, 12.347], [2.764, 2.365, 9.126], [9.453, 3.037, 5.259], [3.985, 9.291, 7.649], [4.941, 5.082, 6.279], [9.78, 9.805, 9.642], [10.035, 4.465, 7.508], [1.264, 8.725, 8.237], [8.048, 9.364, 7.773], [1.68, 3.224, 8.305], [7.469, 8.053, 8.572], [4.443, 6.588, 14.998], [3.568, 7.51, 9.749], [7.597, 8.75, 14.02], [6.226, 5.941, 5.763], [8.746, 0.332, 5.642], [5.21, 4.378, 9.224], [3.908, 6.457, 10.98], [8.416, 2.32, 7.416], [8.999, 0.474, 10.483], [4.105, 3.21, 9.395], [5.539, 1.998, 6.192], [4.389, 0.881, 5.922], [0.237, 5.823, 12.474], [0.551, 7.57, 10.508], [8.103, 1.551, 9.694], [3.386, 0.126, 6.963], [2.191, 1.977, 10.6], [0.394, 5.003, 9.912], [2.026, 5.938, 6.126], [7.68, 8.059, 10.181], [3.909, 7.618, 13.869], [6.683, 3.677, 9.172], [6.88, 1.986, 5.269], [7.811, 8.13, 5.504], [4.512, 8.522, 8.95], [0.859, 4.606, 8.422], [7.962, 10.204, 14.625], [1.362, 0.827, 11.383], [1.22, 8.806, 6.616], [0.898, 6.063, 11.033], [5.049, 5.404, 10.481], [9.922, 4.499, 5.879], [8.8, 5.603, 5.484], [1.813, 5.718, 7.727], [5.887, 7.891, 8.431], [8.817, 4.228, 15.897], [10.233, 1.126, 11.346], [7.816, 10.328, 11.378], [4.932, 5.23, 7.882], [3.539, 5.602, 5.661], [1.666, 9.926, 10.579], [1.898, 0.618, 12.887], [0.9, 5.006, 5.363], [5.344, 9.372, 10.321], [0.681, 8.974, 9.708], [2.256, 7.516, 13.813], [8.579, 2.658, 15.578], [4.967, 3.49, 5.968], [1.839, 7.519, 5.873], [6.1, 2.183, 17.589], [8.409, 1.913, 5.845], [7.998, 6.759, 7.72], [3.024, 1.074, 8.207], [6.117, 5.171, 22.215], [7.229, 3.421, 21.925], [2.672, 10.391, 19.803], [9.95, 10.418, 21.727], [6.111, 8.406, 20.039], [7.559, 1.672, 23.739], [3.222, 8.364, 19.714], [4.75, 1.668, 23.691], [9.949, 3.414, 21.723], [3.453, 10.418, 23.314], [0.765, 3.002, 18.057], [1.98, 10.417, 21.922], [7.23, 10.423, 21.925], [2.084, 3.328, 19.447], [0.865, 1.668, 22.204], [5.434, 4.605, 16.651], [0.867, 8.668, 22.207], [2.308, 8.669, 23.737], [2.308, 1.671, 23.73], [8.705, 3.418, 23.312], [0.867, 5.167, 22.205], [4.612, 2.752, 16.198], [6.25, 1.566, 20.133], [3.155, 3.949, 15.439], [6.118, 8.672, 22.213], [5.637, 5.042, 19.99], [4.544, 6.893, 19.634], [7.296, 7.056, 17.82], [4.701, 10.421, 21.731], [8.233, 7.148, 19.562], [7.382, 1.146, 16.058], [8.704, 10.42, 23.314], [7.561, 5.169, 23.741], [6.219, 6.397, 16.302], [10.002, 1.669, 23.683], [4.751, 5.17, 23.69], [1.979, 6.918, 21.923], [6.114, 1.671, 22.214], [9.376, 0.429, 17.269], [3.623, 3.385, 17.979], [3.453, 6.917, 23.315], [3.451, 3.418, 23.314], [9.991, 0.213, 19.404], [9.948, 6.917, 21.723], [4.751, 8.668, 23.687], [0.846, 9.171, 20.121], [2.308, 5.168, 23.736], [0.639, 9.55, 15.555], [1.075, 1.528, 20.175], [8.707, 6.918, 23.315], [7.561, 8.674, 23.74], [8.378, 5.246, 19.975], [9.533, 3.801, 19.316], [9.768, 7.448, 18.474], [4.7, 6.919, 21.73], [10.003, 5.166, 23.68], [4.7, 3.418, 21.731], [1.98, 3.42, 21.918], [10.003, 8.664, 23.683], [6.538, 10.029, 17.146], [8.343, 9.508, 19.368], [1.773, 6.25, 16.651], [5.853, 1.759, 14.894], [3.417, 5.378, 17.052], [4.65, 7.001, 17.59], [7.229, 6.922, 21.93], [6.447, 10.279, 19.198], [5.206, 3.094, 19.386], [3.087, 5.501, 19.129], [9.039, 4.436, 17.445], [4.437, 10.372, 18.671], [0.737, 4.82, 20.049], [3.513, 0.965, 15.947], [7.637, 5.232, 15.276], [9.951, 4.773, 14.784], [1.511, 0.072, 18.108], [4.291, 9.156, 14.16], [1.303, 7.058, 19.021], [1.608, 5.394, 14.566], [9.016, 7.851, 13.786], [6.694, 8.579, 12.651], [4.217, 9.571, 16.717], [8.899, 8.661, 16.832], [8.969, 1.915, 19.552], [8.722, 5.735, 13.309], [0.768, 1.176, 16.474], [3.542, 1.956, 19.954], [4.076, 0.726, 13.708], [6.903, 7.934, 15.199], [0.761, 9.056, 13.62]]}, "structure_after_r2SCAN": {"cell_angstrom": [10.5, 10.5, 29.0], "elements": "Si O Si Si Si O O O O Si O O Si O O O O O Si O O Si O O Si Si O Si O Si O O O O Si O O Si O Si O O O Si Si O Si Si Si O Si O O O Si O O O O O O O O Si O O O O O Si O O Hf O Hf O O O O O O Hf O O O Hf Hf O Hf O O Hf Hf Hf O O Hf O Hf O O Hf Hf Hf O Hf O O O Hf O O Hf Hf Hf O O O O O O Hf O O Hf O O O O O O O O O O Hf O O Hf Hf O O O O O O O O O Ca Ca O O Bi Ca O Bi Bi O Ca O Bi", "tags": "000010011100010000011100110110011101101110000110110000111001101111001000221212122212212122222111211121122122221122122121122111222221111112111111111111111111111111", "positions_angstrom": [[8.664, 9.329, 6.253], [10.185, 8.838, 6.192], [7.684, 6.596, 6.106], [7.259, 2.282, 8.532], [6.709, 9.086, 11.077], [2.057, 10.131, 6.174], [5.978, 1.662, 7.738], [2.345, 5.693, 11.132], [4.182, 7.113, 12.296], [2.747, 2.352, 9.139], [9.453, 3.037, 5.259], [3.985, 9.291, 7.649], [4.941, 5.082, 6.279], [9.732, 9.771, 9.63], [10.035, 4.465, 7.508], [1.264, 8.725, 8.237], [8.048, 9.364, 7.773], [1.68, 3.224, 8.305], [7.469, 8.053, 8.572], [3.979, 6.451, 14.877], [3.539, 7.492, 9.688], [7.273, 8.637, 13.989], [6.226, 5.941, 5.763], [8.746, 0.332, 5.642], [5.183, 4.367, 9.226], [3.77, 6.425, 10.928], [8.416, 2.32, 7.416], [8.947, 0.433, 10.47], [4.106, 3.173, 9.384], [5.539, 1.998, 6.192], [4.389, 0.881, 5.922], [-0.026, 5.763, 12.378], [0.482, 7.547, 10.464], [8.023, 1.487, 9.68], [3.386, 0.126, 6.963], [2.161, 1.957, 10.596], [0.29, 4.982, 9.865], [2.026, 5.938, 6.126], [7.644, 8.053, 10.177], [3.547, 7.542, 13.773], [6.67, 3.678, 9.173], [6.88, 1.986, 5.269], [7.811, 8.13, 5.504], [4.512, 8.522, 8.95], [0.859, 4.606, 8.422], [7.568, 10.086, 14.6], [1.275, 0.822, 11.361], [1.22, 8.806, 6.616], [0.751, 6.033, 11.014], [4.948, 5.38, 10.473], [9.922, 4.499, 5.879], [8.8, 5.603, 5.484], [1.813, 5.718, 7.727], [5.887, 7.891, 8.431], [8.393, 4.084, 15.774], [10.164, 1.171, 11.252], [7.78, 10.283, 11.383], [4.932, 5.23, 7.882], [3.539, 5.602, 5.661], [1.612, 9.932, 10.549], [1.689, 0.594, 12.877], [0.9, 5.006, 5.363], [5.3, 9.405, 10.252], [0.643, 8.957, 9.702], [1.902, 7.464, 13.6], [8.172, 2.512, 15.466], [4.967, 3.49, 5.968], [1.839, 7.519, 5.873], [5.638, 2.063, 17.476], [8.409, 1.913, 5.845], [7.998, 6.759, 7.72], [3.024, 1.074, 8.207], [5.511, 4.951, 22.069], [6.623, 3.201, 21.779], [2.13, 10.195, 19.69], [9.344, 10.199, 21.581], [5.561, 8.184, 19.904], [6.953, 1.452, 23.593], [2.67, 8.173, 19.556], [4.144, 1.448, 23.545], [9.343, 3.194, 21.577], [2.847, 10.198, 23.168], [0.259, 2.789, 17.9], [1.375, 10.198, 21.776], [6.624, 10.203, 21.779], [1.545, 3.136, 19.309], [0.259, 1.448, 22.058], [4.949, 4.459, 16.496], [0.261, 8.448, 22.06], [1.702, 8.449, 23.59], [1.702, 1.451, 23.584], [8.099, 3.198, 23.166], [0.261, 4.947, 22.059], [4.146, 2.602, 16.082], [5.676, 1.355, 20.004], [2.689, 3.792, 15.312], [5.512, 8.452, 22.067], [5.054, 4.846, 19.86], [3.986, 6.701, 19.504], [6.768, 6.867, 17.719], [4.095, 10.201, 21.585], [7.692, 6.912, 19.484], [6.944, 1.032, 16.035], [8.098, 10.201, 23.168], [6.955, 4.949, 23.595], [5.744, 6.233, 16.175], [9.396, 1.449, 23.537], [4.145, 4.95, 23.543], [1.373, 6.698, 21.777], [5.508, 1.452, 22.068], [8.898, 0.252, 17.128], [3.129, 3.201, 17.86], [2.847, 6.697, 23.169], [2.845, 3.198, 23.168], [9.445, 0.024, 19.259], [9.342, 6.697, 21.577], [4.145, 8.448, 23.54], [0.278, 8.979, 19.955], [1.702, 4.948, 23.589], [0.272, 9.383, 15.435], [0.492, 1.326, 20.025], [8.101, 6.699, 23.168], [6.955, 8.455, 23.594], [7.774, 4.997, 19.847], [8.97, 3.601, 19.2], [9.218, 7.2, 18.393], [4.094, 6.699, 21.584], [9.397, 4.946, 23.534], [4.094, 3.199, 21.585], [1.374, 3.2, 21.772], [9.397, 8.444, 23.536], [6.011, 9.884, 17.036], [7.809, 9.296, 19.184], [1.317, 6.103, 16.486], [5.464, 1.665, 14.808], [2.929, 5.202, 16.939], [4.155, 6.82, 17.46], [6.623, 6.702, 21.784], [5.913, 10.066, 19.112], [4.66, 2.895, 19.285], [2.517, 5.324, 18.987], [8.568, 4.303, 17.325], [3.926, 10.192, 18.582], [0.17, 4.6, 19.903], [3.105, 0.81, 15.821], [7.215, 5.078, 15.118], [9.566, 4.645, 14.694], [1.049, -0.105, 17.952], [3.983, 9.045, 14.111], [0.765, 6.879, 18.872], [1.242, 5.296, 14.423], [8.708, 7.76, 13.76], [6.464, 8.541, 12.561], [3.694, 9.408, 16.635], [8.326, 8.467, 16.809], [8.383, 1.712, 19.369], [8.393, 5.658, 13.248], [0.293, 1.028, 16.357], [2.967, 1.749, 19.82], [3.829, 0.601, 13.629], [6.524, 7.752, 15.074], [0.391, 9.005, 13.505]]}, "run_times": ["melt and quench of 2 cells with the learned potential PET-MAD, 64 runs (162 atoms): 3,067 to 6,773 s each on 4 vCPUs (AMD EPYC, Intel Xeon).", "r²SCAN relaxation, 128 runs (162 atoms): 112 to 903 s each on 16 vCPUs (AMD EPYC, Intel Xeon).", "HSE06 single point, 4 runs (162 atoms): 463 to 796 s each on 16 vCPUs (AMD EPYC)."]}